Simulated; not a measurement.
{"formula": "CsNbS3", "space_group": "P2_1/m", "property": "spin–orbit splittings at the band edges", "method": {"name": "r²SCAN with spin–orbit coupling", "program": "dft", "known_error": "In our tests on 11 semiconductors with no atom heavier than tellurium, r²SCAN's split-off energies were typically 5% under the measured ones (in Carrier and Wei, arXiv:cond-mat/0403409), while its gaps are usually too narrow, and its spin splittings have had only one test against measurement (Sakano et al., arXiv:1205.3005)."}, "notes": ["The bands, and so the gap, were made self-consistent with spin–orbit coupling, with no atom moved.", "The crystal has an inversion, which with time reversal keeps every level twofold, so no band's spins are split.", "Coordinates of k are in the reciprocal axes of the conventional cell."], "caution": "The crystal's structure or ground state is in some doubt; see the notes after the results.", "values": {"r²SCAN_gap_without_the_coupling_eV": 0.95, "r²SCAN_gap_with_the_coupling_eV": 0.95, "valence_top_at": "near k = (0.35, 0.01, −0.47)", "conduction_bottom_at": "zone-boundary point k = (0, 0, 0.5)", "valence_spin_splitting_meV": 0, "valence_spin_splitting_coefficient_α_eV_Å": 0, "conduction_spin_splitting_meV": 0, "conduction_spin_splitting_coefficient_α_eV_Å": 0}, "structure": {"cell": {"a": 6.589, "b": 6.617, "c": 6.65, "beta": 96.84}, "sites": [["Cs", "2e", 0.1318, 0.25, 0.3477], ["Nb", "2e", 0.5817, 0.25, 0.9464], ["S", "2e", 0.8828, 0.25, 0.8329], ["S", "4f", 0.3895, 0.5105, 0.7652]], "relaxed_in": "r²SCAN+rVV10", "starting_structure": "a calculated one from the Open Quantum Materials Database"}, "ground_state": {"method": "r²SCAN+rVV10", "program": "dft", "energy_above_hull_meV_per_atom": 8, "magnetic_order": "none"}, "notes_on_the_results": {"notes": ["Without the coupling, neither edge is a threefold level that lies clear of the other bands, so no split-off energy is given.", "The remaining notes are on the crystal's structure and ground state.", "The crystal's relaxation moved far from the starting structure.", "The crystal lies 8 meV per atom above another structure of this formula, one from Alexandria in space group Pnma.", "At its size, the gap in r²SCAN+rVV10 is typically 20 to 40% too narrow, by our tests, and can be under half the real one."]}, "run_times": {"this_property": ["r²SCAN single point, 2 runs (10 atoms): 15 s (36 k-points) and 18 s (150 k-points) on 4 vCPUs (Intel Xeon).", "r²SCAN single point with band energies (10 atoms, 90 k-points, bands at 122 k-points): 11 s on 16 vCPUs (Intel Xeon).", "r²SCAN single point with band energies, 2 runs (10 atoms, 90 k-points): 23 s (bands at 35 k-points) and 31 s (bands at 20 k-points) on 4 vCPUs (Intel Xeon).", "r²SCAN+SOC single point with band energies (10 atoms, 48 k-points, with a search for the band edges over many further k-points): 11 s on 16 vCPUs (Intel Xeon).", "Together these used 12 vCPU-minutes."]}}